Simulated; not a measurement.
{"property": "core-level binding energies and their shifts (XPS)", "surface": "bare TiN(100)", "species": "C4F8 (octafluorocyclobutane), after a reaction on the surface. It is split into C4F6 (bonded to the surface's Ti) and 2 × F (bonded to the surface's Ti). Within the adsorbate 2 C–F bonds opened.", "structure_from": "r²SCAN+rVV10 in our DFT code relaxed it, after a search with a learned potential. That search was for the whole adsorbate and met this product on the way, so other products may lie lower, and the barrier to it wasn't calculated. In that functional it lies at -4.41 eV from the clean slab and the free adsorbate.", "series": ["Core levels of the products of the adsorption of the fluorocarbons on bare TiN(100), changing the carbon frame", "Core levels of the products of the adsorption of C4F8 on the metals, nitrides and oxides that meet in selective deposition, changing the surface"], "slab": "The slab was cut from the bulk crystal, with 4 atomic layers. The lowest 2 are held at the bulk's places. Here its cell has 52 Ti, 52 N, 8 F and 4 C in all, on 1.16 nm², which makes 0.86 of the added species per nm².", "definition": "A binding energy is the energy that takes one electron out of that atom's core shell, with the other electrons relaxed and the nuclei held, as in the main line of an X-ray photoelectron spectrum (XPS). It counts from the Fermi level. For a shift from a gas, the clean face's work function is added. A shift is this line less the other, so that a positive one is a higher binding energy. Its initial-state part is the change in the depth of the shell's Kohn–Sham level without a hole, and its final-state part is the rest, which is negative where the hole is better screened. Satellites, multiplets and vibrations are left out.", "method": "Plane-wave PAW DFT in VASP 6.6.1, in r²SCAN, RPBE and PBEsol, all on that one structure, with a cutoff of 450 eV, real-space projectors, Gaussian smearing of 0.15 eV, a Γ-centred 3×3 mesh, and the Coulomb kernel cut off across the vacuum. The PAW files are Ti_sv, N_GW, F and C. Each energy is the difference of two self-consistent total energies, with and without the hole (ΔSCF). The hole is spherical and has no spin, and the rest of the core is frozen. The runs have no spin. The electron goes to the Fermi level. Our own classical correction, for a charge and its mirror image with the calculated dipole, takes out the repulsion of the hole's periodic images. Charges are Bader's, from critic2, and count the hole's own. They're only a rough guide to a shift, since a hole makes its atom's basin swell, and the border between two atoms of one element moves easily. So a species' gain of Bader electrons overstates what the hole draws from the slab, most of all where its atom is bonded to the surface. A bond here is a distance within about 0.4 Å of the sum of two covalent radii.", "scale": "The calculation gives only differences, so each functional is made to match one measured line of each element, which no shift depends on: F 1s at 694.31 eV in HF gas (as given by Beach, 1985); C 1s at 290.84 eV in CH4 gas (as given by Wang and Chong, 2025); Ti 2p3/2 at 453.8 eV from the Fermi level in titanium (as given by the X-Ray Data Booklet); N 1s at 405.52 eV in NH3 gas (as given by Jana and Herbert, 2023).", "known_errors": "Our lab check was on faces of metals, clean and with atoms or small molecules. r²SCAN missed 19 measured shifts of the substrate's own top atoms by 0.07 eV on average, or 20% of their mean size (RPBE by 0.06 eV and PBEsol by 0.06 eV), and by 0.1 at most, and had the right sign in 15 of the 15 of 0.2 eV or more. It missed 34 binding energies by 0.20 eV on average, or 0.05% (RPBE by 0.26 eV and PBEsol by 0.27 eV), and by 0.7 at most. In a change of those from one species or surface to another it missed by 0.29 eV, or 23% of the changes' mean size. That met our own marks. It had no case like this one, with such a species on this sort of substrate, so these values' errors may be larger. The scale of Ti is set in a metallic crystal, and carries over to other materials less well. On such scales r²SCAN's binding energies of gases were off from measurements by -0.1 to +0.1 eV for Sn, -1.2 to -0.3 eV for Ti, -1.1 to -0.3 eV for Cr, +0.3 to +0.4 eV for Fe and +0.2 to +0.9 eV for Co (at most 0.3%), and no other element was tested. A distance between such a line and another element's has that error too, and shifts between like compounds should be surer. On the molecules by which we chose the PAW files, r²SCAN's shifts differed on average from those of all-electron PySCF, whose whole core relaxes, by 0.03 eV for F (3%; 8 molecules; 0.01 eV in the final-state part alone), 0.05 eV for C (1%; 10 molecules; 0.03 eV in the final-state part alone), 0.09 eV for Ti (3%; 3 molecules; 0.10 eV in the final-state part alone) and 0.04 eV for N (1%; 8 molecules; 0.02 eV in the final-state part alone). In tests on Al, Cu or Ru, a line moved by 0.02 eV on average and 0.07 at most with the holes twice as far apart, at the same coverage (6 holes, in PBEsol); by 0.01 eV on average and 0.02 at most with a finer k-mesh (6 holes, in PBEsol); by 0.04 eV on average and 0.14 at most with a cutoff of 600 eV and exact projectors (6 holes, in r²SCAN). At the top of a tall species the holes' distance moved one by 0.11 eV. No thicker slab of a metal was tested. No shift of a surface species from a free molecule was checked against measurements, and such a one also has the error of the face's vacuum level. The lines are for this coverage, and include the field of the species in the other cells. In three PBEsol tests outside metals, a quarter of the coverage moved a line by 0.14 to 0.37 eV, or 14 to 27% of the species' change to the vacuum level. A line also depends on its structure: bonds 0.02 Å shorter moved one molecule's Hf 4f by 0.22 eV.", "substrate": {"about": "Its own lines are of a hole in a supercell of 128 atoms of the bulk crystal, at the slab's calculated lattice. The scales' crystals have lattices of their own, so even a pure metal's line can differ a little from the one that sets its scale.", "binding_energy_eV": {"Ti 2p3/2": {"r²SCAN": 454.73, "RPBE": 454.75, "PBEsol": 454.76}, "N 1s": {"r²SCAN": 397.22, "RPBE": 397.22, "PBEsol": 397.43}}, "clean_face's_work_function_eV": {"r²SCAN": 2.71, "RPBE": 2.63, "PBEsol": 2.91}, "work_function_with_the_species_in_r²SCAN_eV": 3.36}, "lines": [{"line": "F 1s", "atom": "F1", "which_is": "F, bonded to Ti of the surface", "atoms_like_it_with_itself": 2, "bond_lengths_ang": {"surface Ti": [1.83]}, "height_over_the_clean_face's_outermost_heavy_atom_ang": 1.9, "binding_energy_eV": {"r²SCAN": 684.01, "RPBE": 683.88, "PBEsol": 683.93}, "shifts": [{"from": "free C4F8's F bonded to C", "eV": {"r²SCAN": -8.01, "RPBE": -7.99, "PBEsol": -7.85}, "initial-state_part_in_r²SCAN_eV": -4.57, "final-state_part_in_r²SCAN_eV": -3.44}], "in_r²SCAN": {"bader_charge_without_and_with_the_hole_e": [-0.7, -0.01], "species'_gain_of_bader_electrons_with_the_hole": 0.36, "correction_for_the_hole's_images_already_included_eV": -0.04}}, {"line": "C 1s", "atom": "C2", "which_is": "C in C4F6, bonded to 2 F and 2 C", "atoms_like_it_with_itself": 2, "bond_lengths_ang": {"F": [1.35, 1.38], "C": [1.49, 1.56]}, "height_over_the_clean_face's_outermost_heavy_atom_ang": 3.5, "binding_energy_eV": {"r²SCAN": 291.19, "RPBE": 290.83, "PBEsol": 290.86}, "shifts": [{"from": "free C4F8's C bonded to 2 F and 2 C", "eV": {"r²SCAN": -3.2, "RPBE": -3.28, "PBEsol": -3.21}, "initial-state_part_in_r²SCAN_eV": -0.66, "final-state_part_in_r²SCAN_eV": -2.54}], "in_r²SCAN": {"bader_charge_without_and_with_the_hole_e": [1.23, 0.16], "species'_gain_of_bader_electrons_with_the_hole": 0.8, "correction_for_the_hole's_images_already_included_eV": -0.03}}, {"line": "F 1s", "atom": "F3", "which_is": "F in C4F6, bonded to C, and to Ti of the surface", "atoms_like_it_with_itself": 2, "bond_lengths_ang": {"C": [1.38], "surface Ti": [2.4]}, "height_over_the_clean_face's_outermost_heavy_atom_ang": 2.3, "binding_energy_eV": {"r²SCAN": 688.62, "RPBE": 688.32, "PBEsol": 688.35}, "shifts": [{"from": "free C4F8's F bonded to C", "eV": {"r²SCAN": -3.4, "RPBE": -3.54, "PBEsol": -3.44}, "initial-state_part_in_r²SCAN_eV": -0.77, "final-state_part_in_r²SCAN_eV": -2.63}], "in_r²SCAN": {"bader_charge_without_and_with_the_hole_e": [-0.69, -0.01], "species'_gain_of_bader_electrons_with_the_hole": 0.62, "correction_for_the_hole's_images_already_included_eV": -0.01}}, {"line": "F 1s", "atom": "F4", "which_is": "F in C4F6, bonded to C", "atoms_like_it_with_itself": 2, "bond_lengths_ang": {"C": [1.35]}, "height_over_the_clean_face's_outermost_heavy_atom_ang": 4.2, "doubt": "The hole draws much of an electron from the slab, although it lies over 4 Å above the surface. That state may be weak in a spectrum, whose main line would then lie higher.", "binding_energy_eV": {"r²SCAN": 688.87, "RPBE": 688.58, "PBEsol": 688.61}, "shifts": [{"from": "free C4F8's F bonded to C", "eV": {"r²SCAN": -3.15, "RPBE": -3.29, "PBEsol": -3.18}, "initial-state_part_in_r²SCAN_eV": -1.06, "final-state_part_in_r²SCAN_eV": -2.09}], "in_r²SCAN": {"bader_charge_without_and_with_the_hole_e": [-0.65, -0.01], "species'_gain_of_bader_electrons_with_the_hole": 0.74, "correction_for_the_hole's_images_already_included_eV": -0.05}}, {"line": "F 1s", "atom": "F5", "which_is": "F in C4F6, bonded to C", "atoms_like_it_with_itself": 2, "bond_lengths_ang": {"C": [1.3]}, "height_over_the_clean_face's_outermost_heavy_atom_ang": 4.6, "doubt": "The hole draws much of an electron from the slab, although it lies over 4 Å above the surface. That state may be weak in a spectrum, whose main line would then lie higher.", "binding_energy_eV": {"r²SCAN": 689.3, "RPBE": 689.04, "PBEsol": 689.08}, "shifts": [{"from": "free C4F8's F bonded to C", "eV": {"r²SCAN": -2.71, "RPBE": -2.82, "PBEsol": -2.7}, "initial-state_part_in_r²SCAN_eV": -0.59, "final-state_part_in_r²SCAN_eV": -2.12}], "in_r²SCAN": {"bader_charge_without_and_with_the_hole_e": [-0.65, -0.01], "species'_gain_of_bader_electrons_with_the_hole": 0.8, "correction_for_the_hole's_images_already_included_eV": -0.05}}, {"line": "C 1s", "atom": "C6", "which_is": "C in C4F6, bonded to F and 2 C", "atoms_like_it_with_itself": 2, "bond_lengths_ang": {"F": [1.3], "C": [1.34, 1.49]}, "height_over_the_clean_face's_outermost_heavy_atom_ang": 4.1, "doubt": "The hole draws much of an electron from the slab, although it lies over 4 Å above the surface. That state may be weak in a spectrum, whose main line would then lie higher.", "binding_energy_eV": {"r²SCAN": 287.91, "RPBE": 287.67, "PBEsol": 287.81}, "shifts": [{"from": "free C4F8's C bonded to 2 F and 2 C", "eV": {"r²SCAN": -6.49, "RPBE": -6.44, "PBEsol": -6.26}, "initial-state_part_in_r²SCAN_eV": -2.81, "final-state_part_in_r²SCAN_eV": -3.68}], "in_r²SCAN": {"bader_charge_without_and_with_the_hole_e": [-0.35], "species'_gain_of_bader_electrons_with_the_hole": 0.94, "correction_for_the_hole's_images_already_included_eV": 0.0}}, {"line": "Ti 2p3/2", "atom": "Ti7", "which_is": "surface Ti bonded to 5 N, and to F of the species", "atoms_like_it_with_itself": 2, "bond_lengths_ang": {"N": [2.01, 2.12, 2.12, 2.12, 2.12], "species F": [2.4]}, "height_over_the_clean_face's_outermost_heavy_atom_ang": -0.1, "binding_energy_eV": {"r²SCAN": 454.86, "RPBE": 454.85, "PBEsol": 454.86}, "shifts": [{"from": "the substrate's own line", "eV": {"r²SCAN": 0.13, "RPBE": 0.1, "PBEsol": 0.1}, "initial-state_part_in_r²SCAN_eV": 0.21, "final-state_part_in_r²SCAN_eV": -0.08}], "in_r²SCAN": {"bader_charge_without_and_with_the_hole_e": [1.85, 1.48], "correction_for_the_hole's_images_already_included_eV": 0.0}}, {"line": "Ti 2p3/2", "atom": "Ti8", "which_is": "surface Ti bonded to 5 N, and to F of the species", "atoms_like_it_with_itself": 2, "bond_lengths_ang": {"N": [2.12, 2.12, 2.13, 2.14, 2.23], "species F": [1.83]}, "height_over_the_clean_face's_outermost_heavy_atom_ang": 0.1, "binding_energy_eV": {"r²SCAN": 455.56, "RPBE": 455.49, "PBEsol": 455.48}, "shifts": [{"from": "the substrate's own line", "eV": {"r²SCAN": 0.83, "RPBE": 0.74, "PBEsol": 0.72}, "initial-state_part_in_r²SCAN_eV": 0.8, "final-state_part_in_r²SCAN_eV": 0.03}], "in_r²SCAN": {"bader_charge_without_and_with_the_hole_e": [2.03, 1.67], "correction_for_the_hole's_images_already_included_eV": 0.0}}], "agreement_of_the_functionals": {"shifts_whose_sign_they_agree_on": 7, "shifts_whose_sign_they_disagree_on": 0, "other_shifts_within_0.1_eV_of_zero_in_one_or_more": 1, "their_mean_span": "0.13 eV, or 4% of the shifts' mean size"}, "clean_face's_top_atoms'_binding_energies_in_r²SCAN_eV": ["Ti bonded to 5 N, 0.2 Å deep: 454.80", "Ti bonded to 6 N, 2.2 Å deep: 454.55"], "structure": {"about": "In Å, with z along the outward normal. The atoms with lines are numbered, and the rest of the species and the slab's nearest atoms follow.", "cell_ang": [[10.77, 0.0, 0.0], [0.0, 10.77, 0.0], [0.0, 0.0, 21.0]], "atoms": ["F1 0.00 0.00 0.00", "C2 -1.90 2.18 1.54", "F3 -2.34 1.72 0.32", "F4 -3.02 2.26 2.29", "F5 -0.57 0.32 2.61", "C6 -0.72 1.53 2.14", "Ti7 -0.79 4.18 -2.08", "Ti8 1.70 2.51 -1.83", "F 1.19 2.97 2.61", "C 0.03 2.64 2.14", "F 1.71 2.57 0.00", "C -1.04 3.49 1.53", "F -1.53 4.49 2.29", "F -0.78 4.06 0.31", "Ti 0.04 0.03 -1.83", "N -0.78 4.17 -4.09", "N -0.38 2.10 -2.02", "N 1.29 4.60 -2.00", "N -1.20 6.25 -1.96", "N 2.12 0.44 -2.01", "N -2.86 3.76 -1.97", "N 3.78 2.93 -2.00", "N 1.70 2.51 -4.06", "Ti -2.45 1.69 -2.08", "N -2.04 -0.39 -2.00", "N 0.46 8.72 -2.00", "Ti -2.84 3.75 -4.11", "Ti -1.20 6.24 -4.11", "Ti 1.28 4.55 -4.12", "Ti -0.35 2.08 -4.11", "Ti -3.27 5.83 -2.11", "Ti 0.87 6.66 -2.12", "Ti 3.35 5.00 -2.11", "Ti 4.19 0.86 -2.11", "Ti 2.08 0.47 -4.12", "Ti 3.75 2.92 -4.12", "N 6.25 1.27 -1.96"]}, "run_times": ["the ground state of a slab in VASP, in PBEsol and then RPBE and then r²SCAN (116 atoms): 2,682 s on 16 vCPUs (AMD EPYC).", "a core hole of a slab in VASP, in PBEsol and then RPBE and then r²SCAN, 8 runs (116 atoms): 2,491 to 6,233 s each on 16 vCPUs (AMD EPYC, Intel Xeon)."]}